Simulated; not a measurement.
{"formula": "Ga6SnTe10", "space_group": "C2", "property": "Bader charges", "method": {"name": "r²SCAN+rVV10, with Bader's analysis of the density", "program": "our DFT code", "known_error": "In our tests on over 100 crystals, our DFT code's and VASP's mean charges of an element differed by 0.01 e in the median, and by about 0.3 e at most, in perchlorates, where our DFT code's match a calculation with all the electrons."}, "notes": ["Sites are numbered by element in the order of the structure's list, and are given only where an element's atoms differ by 0.05 e or more.", "A Bader charge is not an oxidation state: in a salt it's usually smaller, and in an alloy it also counts how the atoms share the space.", "Our own script averages the atoms' charges, and gives any maximum of the density on a bond between two like atoms of a non-metal or metalloid to those atoms.", "The values leave out spin–orbit coupling.", "The remaining notes are on the crystal's structure and ground state.", "Without spin–orbit coupling, a narrow gap in r²SCAN+rVV10 of a compound of Sb, Te, Hg or Tl can be too wide as well as too narrow.", "With spin–orbit coupling a gap in r²SCAN+rVV10 is usually too narrow, so it needn't be nearer the real one than the gap without."], "caution": "The crystal's structure or ground state is in some doubt; see the notes after the results.", "values": {"mean_charges_e": {"Ga": 0.68, "Sn": 0.71, "Te": -0.48}, "charges_of_unlike_sites_e": {"Te1": -0.51, "Te2": -0.54, "Te3": -0.48, "Te4": -0.49, "Te5": -0.48, "Te6": -0.44, "Te7": -0.48, "Te8": -0.47, "Te9": -0.47, "Te10": -0.48, "Te11": -0.46}, "mean_basin_volumes_Å3": {"Ga": 17.1, "Sn": 27.2, "Te": 40.8}}, "structure": {"cell": {"a": 14.522, "b": 14.501, "c": 10.249, "beta": 89.99}, "sites": [["Ga", "4c", 0.0413, 0, 0.3364], ["Ga", "4c", 0.0446, 0.5177, 0.8294], ["Ga", "4c", 0.1414, 0.1982, 0.5748], ["Ga", "4c", 0.2091, 0.5834, 0.1195], ["Ga", "4c", 0.2198, 0.8664, 0.1631], ["Ga", "4c", 0.2467, 0.6287, 0.7458], ["Sn", "4c", 0.1371, 0.3456, 0.2473], ["Te", "2a", 0, 0.3917, 0], ["Te", "2b", 0, 0.3002, 0.5], ["Te", "4c", 0.0597, 0.8321, 0.2608], ["Te", "4c", 0.087, 0.1237, 0.1643], ["Te", "4c", 0.098, 0.5535, 0.3188], ["Te", "4c", 0.1209, 0.6687, 0.9289], ["Te", "4c", 0.1288, 0.018, 0.5684], ["Te", "4c", 0.1698, 0.2184, 0.8311], ["Te", "4c", 0.1796, 0.466, 0.6713], ["Te", "4c", 0.2011, 0.9286, 0.9208], ["Te", "4c", 0.2174, 0.7541, 0.5663]], "relaxed_in": "r²SCAN+rVV10", "starting_structure": "a calculated one from the Materials Project"}, "ground_state": {"method": "r²SCAN+rVV10", "program": "our DFT code", "energy_above_hull_meV_per_atom": 0, "magnetic_order": "none"}, "notes_on_the_results": {"notes": ["The remaining notes are on the crystal's structure and ground state.", "The ground state's band edges weren't searched for again with spin–orbit coupling, so its gap with that may be too wide."]}, "run_times": {"this_property": ["Our DFT code, r²SCAN+rVV10 single point with Bader charges (34 atoms, 36 k-points): 89 s on 16 vCPUs (Intel Xeon)."]}}